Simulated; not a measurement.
{"formula": "Ba2BiInSe5", "space_group": "Cmc2_1", "property": "the gap, split-off energies, and Rashba and valley splittings of an insulator", "method": {"name": "a study of the band edges with spin–orbit coupling, starting from the crystal as relaxed in r²SCAN+rVV10", "program": "dft", "settings": {"functional": "r2SCAN"}, "run_in": "r²SCAN with spin–orbit coupling", "as_run": ["The DFT code calculated the crystal again in r²SCAN with spin–orbit coupling, self-consistently and with no atom moved."], "in_general": "The DFT code finds the band edges self-consistently with spin–orbit coupling, on the ground state's structure. A Rashba or other linear coefficient is half the slope at which the spins' branches part, from where time reversal joins them. In r²SCAN, split-off energies lie typically 5% under the measurements in Carrier and Wei (arXiv:cond-mat/0403409). One giant Rashba splitting matches Sakano's photoemission (arXiv:1205.3005). The gaps are too narrow. The DFT code gives the levels and spins. Our own scripts take their differences and slopes, and take the crystal field out of a split-off energy by Hopfield's model."}, "notes": ["The DFT code calculated the crystal again in r²SCAN with spin–orbit coupling, self-consistently and with no atom moved."], "values": {"band_gap_with_spin–orbit_coupling_in_r²SCAN_in_eV": 1.33, "split-off_energy_of_the_valence_edge_in_r²SCAN_in_eV": null, "spin_splitting_at_the_valence_edge_in_r²SCAN_in_meV": 23, "linear_coefficient_of_the_valence_edge's_spin_splitting_in_r²SCAN_in_eV_Å": null, "share_of_Rashba's_pattern_in_the_valence_edge's_spins_in_r²SCAN_in_%": null, "share_of_the_valence_edge's_spins_on_one_axis_in_r²SCAN_in_%": null, "overall_share_of_the_valence_edge's_spins_on_one_axis_in_r²SCAN_in_%": null, "split-off_energy_of_the_conduction_edge_in_r²SCAN_in_eV": null, "spin_splitting_at_the_conduction_edge_in_r²SCAN_in_meV": 0, "linear_coefficient_of_the_conduction_edge's_spin_splitting_in_r²SCAN_in_eV_Å": 0.22, "share_of_Rashba's_pattern_in_the_conduction_edge's_spins_in_r²SCAN_in_%": 10, "share_of_the_conduction_edge's_spins_on_one_axis_in_r²SCAN_in_%": 80, "overall_share_of_the_conduction_edge's_spins_on_one_axis_in_r²SCAN_in_%": 80, "valley_splitting_of_the_valence_edge_in_r²SCAN_in_meV": 23}, "structure": {"cell": {"a": 4.325, "b": 19.093, "c": 13.23}, "sites": [["Ba", "4a", 0, 0.1134, 0], ["Ba", "4a", 0, 0.129, 0.3735], ["Bi", "4a", 0, 0.2163, 0.6632], ["In", "4a", 0, 0.442, 0.2438], ["Se", "4a", 0, 0.045, 0.6322], ["Se", "4a", 0, 0.2847, 0.0177], ["Se", "4a", 0, 0.3125, 0.32], ["Se", "4a", 0, 0.3585, 0.6843], ["Se", "4a", 0, 0.4957, 0.914]], "relaxed_in": "r²SCAN+rVV10", "starting_structure": "a measured one from the Crystallography Open Database"}, "notes_on_the_results": {"notes": ["Band gap with the coupling: 1.33 eV, indirect, from a point near k = (0.26, 0.99, 0) to Γ, against 1.43 eV without it. Here k is in the reciprocal axes of the conventional cell.", "Without the coupling, neither edge is a threefold level that lies clear of the other bands, so no split-off energy is given.", "Spins at the valence edge: the band's two branches lie 23 meV apart, with their spins along [1 −3 0]. The edge is a valley away from the k-points at which time reversal makes them meet, so it has no linear coefficient. Of such points the band comes nearest to the edge at Γ, 205 meV lower, near which its branches part by 2αk, with α of 0.12 eV Å along [0 1 0], 0.05 along [1 0 0], and next to nothing at right angles to both.", "Spins at the conduction edge: the band's two branches lie within 1 meV of each other. Near Γ they part by 2αk, with a linear coefficient α of 0.22 eV Å along [1 0 0], 0.08 along [0 1 0], and next to nothing at right angles to both. The spins turn the opposite way to k as k goes round the point, in Dresselhaus's pattern. Their component along any one axis makes up at most 80% of their squared length, with each direction of k weighted by its splitting squared. By the same measure, Rashba's pattern makes up 10%."]}, "run_times": {"this_calculation": ["r²SCAN single point, 2 runs (18 atoms): 53 s (20 k-points) and 2.5 min (80 k-points) on 4 vCPUs (Intel Xeon).", "r²SCAN single point with band energies (18 atoms, 20 k-points, bands at 48 k-points): 37 s on 16 vCPUs (AMD EPYC).", "r²SCAN single point with band energies, 2 runs (18 atoms, 20 k-points): 70 s (bands at 6 k-points) and 79 s (bands at 10 k-points) on 4 vCPUs (Intel Xeon).", "r²SCAN+SOC single point with band energies (18 atoms, 20 k-points, with a search for the band edges over many further k-points): 2.6 min on 16 vCPUs (AMD EPYC).", "Together these used 75 vCPU-minutes."]}}